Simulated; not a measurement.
{"formula": "Sr2ScTaO6", "space_group": "C2/m", "property": "dielectric response", "method": {"name": "r²SCAN perturbation theory, at 0 K", "program": "dft", "known_error": "In our tests against measurements, in r²SCAN, electronic permittivities under 5, in transition metals' compounds, were typically 10% off (4 crystals), and static ones from 20 to 40 were 16% off (20, mostly measured at room temperature)."}, "notes": ["The indices and the reflectance, at normal incidence, hold well below the gap and above the vibrations, and the polarisability is by Clausius and Mossotti's relation. A single permittivity is a mean over directions, and the single index and the reflectance follow from the mean electronic permittivity. The principal indices are listed lowest first, and the birefringence is their spread.", "Tensors have x along a and y in the plane of a and b, and a Born tensor is that of the atom at its site's listed position, with a row for each direction of the field. An element's sites are numbered in the structure's order.", "The listed frequencies are harmonic, at Γ and transverse, with each degenerate set given once. Stability away from Γ wasn't calculated.", "The values leave out spin–orbit coupling.", "The remaining notes are on the crystal's structure and ground state.", "In a wide-gap oxide of Ti, V, Nb, Ta, Mo or W, the gap in r²SCAN is typically 0 to 15% below the measured edge of absorption, by our tests."], "structure": {"cell": {"a": 9.852, "b": 5.699, "c": 5.729, "beta": 125.45}, "sites": [["Sr", "4i", 0.2498, 0, 0.744], ["Sc", "2a", 0, 0, 0], ["Ta", "2d", 0, 0.5, 0.5], ["O", "4i", 0.257, 0, 0.1916], ["O", "8j", 0.035, 0.2557, 0.2923]], "relaxed_in": "r²SCAN", "starting_structure": "a calculated one from the Alexandria database"}, "values": {"static_permittivity": 34.3, "electronic_permittivity": 4.29, "ionic_permittivity": 30.0, "refractive_index": 2.07, "principal_refractive_indices": [2.067, 2.069, 2.081], "birefringence": 0.014, "reflectance_below_the_gap": 0.122, "electronic_polarisability_Å3_per_formula_unit": 16.4, "static_permittivity_tensor": [[32.6, 0, 2.9], [0, 41.7, 0], [2.9, 0, 28.7]], "electronic_permittivity_tensor": [[4.3, 0, -0.02], [0, 4.27, 0], [-0.02, 0, 4.31]], "born_charges_e": [{"site": "Sr", "mean": 2.5, "tensor": [[2.48, 0, -0.03], [0, 2.48, 0], [-0.11, 0, 2.53]]}, {"site": "Sc", "mean": 4.71, "tensor": [[4.67, 0, -0.37], [0, 4.65, 0], [0.35, 0, 4.8]]}, {"site": "Ta", "mean": 6.79, "tensor": [[6.9, 0, 0.24], [0, 6.71, 0], [-0.29, 0, 6.76]]}, {"site": "O1", "mean": -2.75, "tensor": [[-3.43, 0, -1.27], [0, -1.78, 0], [-1.26, 0, -3.04]]}, {"site": "O2", "mean": -2.75, "tensor": [[-2.42, 0.85, 0.68], [0.89, -3.19, -1.02], [0.67, -1.0, -2.63]]}], "infrared_active_frequencies_cm-1": [111, 133, 157, 210, 222, 231, 235, 240, 291, 334, 340, 344, 547, 547, 568], "permittivity_that_each_adds": [6.82, 3.51, 1.0, 0.71, 5.53, 3.99, 5.6, 0.19, 0.13, 0.16, 0.46, 0.32, 0.55, 0.59, 0.48], "other_optical_frequencies_cm-1": [63, 66, 130, 132, 144, 217, 409, 420, 435, 582, 582, 838], "highest_polar_longitudinal_frequency_cm-1": 749}, "ground_state": {"method": "r²SCAN", "program": "dft", "energy_above_hull_meV_per_atom": 0, "magnetic_order": "none"}, "notes_on_the_results": {"notes": ["Of the 30.0 that the ions add to the mean permittivity, 6.82 comes from the vibration at 111 cm⁻¹ (kinetic energy 57% Sr, 32% O and 11% Ta), 5.60 from that at 235 cm⁻¹ (67% O, 20% Ta and 13% Sc) and 5.53 from that at 222 cm⁻¹ (56% O, 27% Ta and 16% Sc). The polar vibrations' mean frequency, weighted by what each adds and taken over inverse squares, is 164 cm⁻¹.", "The lowest optical vibration's kinetic energy is 85% O and 15% Sr, and the highest one's 100% O.", "The structure's symmetry forbids piezoelectricity."]}, "run_times": {"this_property": ["r²SCAN DFPT Γ-point phonons, permittivity and Born charges with their ground state (10 atoms, 4×4×4 k-mesh, further k-points of its own for the field's response): 18 s on 16 vCPUs (AMD EPYC)."]}}